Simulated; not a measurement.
{"formula": "Y5AlGe5", "space_group": "Cmcm", "property": "electric field gradients and quadrupole couplings", "method": {"name": "r²SCAN", "program": "dft", "known_error": "In our tests on 74 crystals, 83 quadrupole couplings of various elements lay typically 10% from the measured ones, and within 25% four times in five, though small ones can be far off."}, "notes": ["The gradients are for atoms at rest. Vzz is the tensor's principal value of largest size. A coupling is the size of eQVzz/h, for the isotope's tabulated quadrupole moment Q (Stone, IAEA, INDC(NDS)-0833, 2021). A site's number counts its element's sites in the structure's order."], "structure": {"cell": {"a": 4.191, "b": 10.663, "c": 21.749}, "sites": [["Y", "4c", 0, 0.2975, 0.25], ["Y", "8f", 0, 0.019, 0.1563], ["Y", "8f", 0, 0.3012, 0.064], ["Al", "4a", 0, 0, 0], ["Ge", "4c", 0, 0.5726, 0.25], ["Ge", "8f", 0, 0.2564, 0.6588], ["Ge", "8f", 0, 0.4089, 0.5639]], "relaxed_in": "r²SCAN", "starting_structure": "a guess, made by putting other elements into another crystal's structure, and relaxing or resizing it with learned potentials"}, "values": {"sites": {"Y1": {"Vzz_1e21_V_per_m2": 1.87, "asymmetry": 0.23}, "Y2": {"Vzz_1e21_V_per_m2": -0.35, "asymmetry": 0.66}, "Y3": {"Vzz_1e21_V_per_m2": 1.98, "asymmetry": 0.61}, "Al": {"Vzz_1e21_V_per_m2": -2.33, "asymmetry": 0.25, "Vzz_axis": "at 87° to its shortest bond (to Ge)", "isotope": "27Al", "quadrupole_coupling_size_MHz": 8.25, "highest_NQR_line_MHz": 2.44}, "Ge1": {"Vzz_1e21_V_per_m2": -9.45, "asymmetry": 0.32, "isotope": "73Ge", "quadrupole_coupling_size_MHz": 44.8, "highest_NQR_line_MHz": 7.4}, "Ge2": {"Vzz_1e21_V_per_m2": -10.1, "asymmetry": 0.34, "isotope": "73Ge", "quadrupole_coupling_size_MHz": 47.8, "highest_NQR_line_MHz": 7.9}, "Ge3": {"Vzz_1e21_V_per_m2": 11.3, "asymmetry": 0.78, "isotope": "73Ge", "quadrupole_coupling_size_MHz": 53.5, "highest_NQR_line_MHz": 8.46}}}, "ground_state": {"method": "r²SCAN", "program": "dft", "energy_above_hull_meV_per_atom": 5, "magnetic_order": "none"}, "notes_on_the_results": {"notes": ["By Löwdin's projections, Al's p orbital along the axis of Vzz holds 0.93 electrons, and the two across it 0.64 each on average. These counts move charge from anions to cations, so they compare only between sites with like neighbours, and to about 0.03 electron. In our tests such counts followed large changes of a gradient, but not always those of about 10%.", "At Y1, Y2, Y3, Ge1, Ge2 and Ge3, a coarser mesh of k-points may change the gradient by up to a quarter, or by 0.04 × 10²¹ V/m² where it is small."]}, "run_times": {"this_property": ["r²SCAN single point with electric field gradients, 2 runs (22 atoms): 18 s (192 k-points) and 45 s (432 k-points) on 16 vCPUs (AMD EPYC).", "r²SCAN single point (22 atoms, 192 k-points): 30 s on 16 vCPUs (AMD EPYC).", "Together these used 25 vCPU-minutes."]}}